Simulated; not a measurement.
{"formula": "Y2Se3", "space_group": "C2/m", "property": "Seebeck coefficient against doping and temperature", "of": {"carriers": "electrons"}, "method": {"name": "Boltzmann equation at a constant relaxation time, on HSE06's bands with spin–orbit coupling, as our own script fitted them to its levels and r²SCAN's", "program": "The DFT code and BoltzTraP2 26.3.1", "known_error": "In our only tests with gaps over 1 eV in r²SCAN, on three oxides and TiCoSb, whose gaps reach 2.2 eV, it fell short of all 14 measured coefficients, typically by a third."}, "notes": ["BoltzTraP2 interpolated the bands from 381 k-points that symmetry leaves distinct, and misses further points near the edges by about 2 meV.", "Each mass is that of one parabolic band with as many electrons and the same conductivity or Seebeck coefficient.", "The values without an axis are for grains of all orientations side by side. In so low a symmetry the axes are the conductivity's principal ones, which are found anew at each doping and temperature.", "While one sign of carrier conducts, the coefficient depends on how the relaxation time changes with energy, and not on its length. The second set of values has scattering in proportion to the density of states, which in doped crystals missed measurements by more, nearly always falling short, and sometimes had the wrong sign.", "The highest power factor is sought among the dopings of 10¹⁷ to 10²¹ per cm³ that give the coefficient the carriers' own sign, and leave the Fermi level within 0.5 eV of the gap.", "Doping only moves the Fermi level in the static crystal's bands, which is crude at 10²¹ per cm³. Phonon drag and polarons are left out, and whether the crystal can be so doped or so heated isn't calculated.", "The remaining notes are on the crystal's structure and ground state.", "The gap in r²SCAN+rVV10 is typically 20 to 30% too narrow, by our tests."], "caution": "Some of these results are doubtful; see the notes after them.", "values": {"net_doping_per_cm3": [1e+18, 1e+19, 1e+20, 1e+21], "seebeck_coefficient_microvolt_per_K": {"300 K": [-473, -283, -123, -25], "600 K": [-579, -382, -196, -54], "900 K": [-633, -435, -242, -82]}, "seebeck_coefficient_with_scattering_by_density_of_states_microvolt_per_K": {"300 K": [-374, -192, -78, -9], "600 K": [-501, -307, -140, -25], "900 K": [-567, -370, -186, -44]}, "seebeck_coefficient_by_axis_microvolt_per_K": {"best conducting": {"300 K": [-461, -272, -118, -31], "600 K": [-574, -377, -194, -61], "900 K": [-633, -435, -244, -88]}, "second": {"300 K": [-461, -272, -117, -22], "600 K": [-568, -372, -187, -49], "900 K": [-622, -424, -232, -77]}, "third": {"300 K": [-526, -329, -139, -21], "600 K": [-604, -406, -211, -49], "900 K": [-647, -449, -252, -78]}}, "conductivity_over_relaxation_time_1e18_per_ohm_m_s": {"300 K": [0.072, 0.71, 6.9, 55], "600 K": [0.068, 0.68, 6.6, 53], "900 K": [0.064, 0.64, 6.2, 51]}, "conductivity_over_relaxation_time_by_axis_1e18_per_ohm_m_s": {"best conducting": {"300 K": [0.089, 0.88, 7.9, 64], "600 K": [0.079, 0.78, 7.5, 63], "900 K": [0.073, 0.73, 7.1, 61]}, "second": {"300 K": [0.085, 0.83, 7.4, 52], "600 K": [0.073, 0.73, 6.9, 49], "900 K": [0.065, 0.65, 6.2, 47]}, "third": {"300 K": [0.041, 0.43, 5.5, 49], "600 K": [0.052, 0.53, 5.5, 47], "900 K": [0.053, 0.54, 5.4, 46]}}, "undoped_seebeck_coefficient_microvolt_per_K": {"900 K": -361}, "undoped_seebeck_coefficient_with_scattering_by_density_of_states_microvolt_per_K": {"900 K": -317}, "undoped_seebeck_coefficient_by_axis_microvolt_per_K": {"best conducting": {"900 K": -434}, "second": {"900 K": -386}, "third": {"900 K": -246}}, "undoped_conductivity_over_relaxation_time_1e18_per_ohm_m_s": {"900 K": 7.1e-05}, "undoped_conductivity_over_relaxation_time_by_axis_1e18_per_ohm_m_s": {"best conducting": {"900 K": 7.8e-05}, "second": {"900 K": 7.1e-05}, "third": {"900 K": 6.5e-05}}, "undoped_carriers_of_each_sign_per_cm3": {"900 K": 730000000000000.0}, "fermi_level_above_the_conduction_band_bottom_eV": {"300 K": [-0.07, 0.0, 0.09, 0.35], "600 K": [-0.2, -0.08, 0.06, 0.34], "900 K": [-0.36, -0.18, 0.01, 0.33]}, "conductivity_mass_in_electron_masses": {"300 K": [0.39, 0.4, 0.41, 0.51], "600 K": [0.41, 0.42, 0.43, 0.53], "900 K": [0.44, 0.44, 0.45, 0.55]}, "seebeck_mass_in_electron_masses": {"300 K": [0.86, 0.89, 1.0, 0.83], "600 K": [0.97, 0.98, 1.0, 0.9], "900 K": [0.98, 0.98, 0.99, 0.95]}, "highest_power_factor_over_relaxation_time_1e10_W_per_m_K2_s": {"300 K": 10, "600 K": 28, "900 K": 45}, "doping_at_that_power_factor_per_cm3": {"300 K": 1e+20, "600 K": 2e+20, "900 K": 3e+20}, "seebeck_coefficient_at_that_power_factor_microvolt_per_K": {"300 K": -123, "600 K": -144, "900 K": -154}, "gap_of_these_bands_eV": 1.85}, "structure": {"cell": {"a": 7.066, "b": 12.226, "c": 6.989, "beta": 109.53}, "sites": [["Y", "2a", 0, 0, 0], ["Y", "2d", 0, 0.5, 0.5], ["Y", "4g", 0, 0.3316, 0], ["Se", "4i", 0.2584, 0, 0.7535], ["Se", "8j", 0.2491, 0.3364, 0.7547]], "relaxed_in": "r²SCAN+rVV10", "starting_structure": "a calculated one from the Alexandria database"}, "ground_state": {"method": "r²SCAN+rVV10", "program": "dft", "energy_above_hull_meV_per_atom": 0, "magnetic_order": "none"}, "notes_on_the_results": {"notes": ["The bands are r²SCAN's, corrected by a fit to HSE06's own levels at 38 k-points. Near the edges the fit misses a point that is left out of it by about 2 meV, on average.", "The bands have a gap of 1.85 eV, against a gap of 1.46 eV in r²SCAN with spin–orbit coupling.", "Within 0.3 eV of their bottom, the conduction bands have minima at the zone-boundary point k = (0, 1, 0) (one valley) and at the zone-boundary point k = (0.5, 0.5, −0.5) (2 valleys, 0.04 eV higher). Here k is in the reciprocal axes of the conventional cell. Valleys with a barrier of under 15 meV between them count as one.", "The undoped values hang on the gap, and the coefficient above all on the assumption that electrons and holes have the same relaxation time. At 900 K they hold only for a perfect crystal, since a real one's defects can outnumber so few carriers. At 900 K the coefficient can be tens of μV/K off, since the sums count no state over 18 kT from the Fermi level. At 300 and 600 K the gap is too wide for the sums to give them."]}, "run_times": {"this_property": ["r²SCAN single point, 2 runs (10 atoms): 11 s (36 k-points) and 23 s (135 k-points) on 4 vCPUs (AMD EPYC).", "r²SCAN single point with band energies, 2 runs (10 atoms, 36 k-points): 9 s (bands at 10 k-points) and 20 s (bands at 65 k-points) on 4 vCPUs (AMD EPYC).", "r²SCAN+SOC single point with band energies, 8 runs (10 atoms, 36 k-points): from 13 s (bands at 46 k-points) to 68 s (bands at 85 k-points) on 16 vCPUs, summing to 4.2 min.", "Gaussian-process model of a hybrid's correction to the bands, 3 runs: 1 to 2 s each on 4 vCPUs (AMD EPYC), summing to 4 s.", "HSE06+SOC single point with band energies, 3 runs (10 atoms, 18 k-points, light settings): from 68 s to 2.6 min (both of those: bands at 9 k-points) on 16 vCPUs, summing to 5.0 min.", "BoltzTraP2, band interpolation and Boltzmann transport (10 atoms, 7 bands, 381 irreducible k-points): 5 s on 4 vCPUs (AMD EPYC).", "BoltzTraP2, band interpolation and search for valleys (10 atoms, 7 bands, 381 irreducible k-points): 4 s on 4 vCPUs (AMD EPYC).", "Together these used 2.5 vCPU-hours."]}}